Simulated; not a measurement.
{"formula": "Li2Sm2Ge3", "space_group": "Cmcm", "property": "surface energy and work function", "of": {"face": "(1 0 0)", "termination": "Li2Sm2Ge3, with Li2Sm2Ge3 at 2.19 Å beneath it as cut"}, "method": {"name": "r²SCAN on a slab", "program": "our DFT code", "known_error": "In our r²SCAN tests, work functions were 0.2 eV too low on average and up to 0.7 (37 faces of 16 crystals), and five elements' mean surface energies within 21% of measurement; compounds' are untested."}, "notes": ["The surface stress is rough: in our test on one face of a metal, it went from 0.8 to 1.9 N/m with the mesh and the thickness.", "The cut breaks 22.0 Sm–Ge (3.08 to 3.30 Å), 6.3 Li–Ge (2.60 Å) and 6.3 Li–Sm (3.12 Å) bonds per nm², for the two new faces together.", "The slab is bare and stoichiometric. A learned potential (PET-OMat) chose its cut and starting positions, from which r²SCAN relaxed it. A reconstruction may have been missed, and no other thickness was tried.", "The remaining notes are on the crystal's structure and ground state.", "Sm is calculated as trivalent, with its 4f electrons held in the core, so their moment and levels are left out. Its PAW file is pslibrary's, regenerated with an added f projector that was set by agreement with VASP."], "values": {"surface_energy_J_per_m2": 1.33, "work_function_eV": 3.67, "tensile_surface_stress_averaged_over_directions_N_per_m": 0.0, "outer_atoms_move_out_from_slab_middle_A": {"Li": 0.26, "Sm": -0.16, "Ge": {"least": -0.15, "greatest": 0.08}}}, "structure": {"cell": {"a": 4.384, "b": 18.517, "c": 6.863}, "sites": [["Li", "8f", 0, 0.1914, 0.0613], ["Sm", "4c", 0, 0.3426, 0.25], ["Sm", "4c", 0, 0.5528, 0.25], ["Ge", "4c", 0, 0.7204, 0.25], ["Ge", "8f", 0, 0.062, 0.567]], "relaxed_in": "r²SCAN", "starting_structure": "a measured one from the Crystallography Open Database", "slab": {"atoms": 70, "thickness_A": 11.0, "surface_cell": {"a": 6.86, "b": 18.52, "gamma": 90.0}}}, "ground_state": {"method": "r²SCAN", "program": "our DFT code", "energy_above_hull_meV_per_atom": 0, "magnetic_order_without_4f_moments": "none"}, "run_times": {"this_property": ["The learned potential PET-OMat, first guess at the structure, which DFT may not use (14 atoms): 8 s on 4 vCPUs (Intel Xeon).", "The learned potential PET-OMat, screening and relaxations of candidate slabs, 3 runs (at most 112 atoms): from 45 s (1 face) to 5.8 min (14 faces) on 16 vCPUs (AMD EPYC), summing to 7.6 min.", "Our DFT code, r²SCAN relaxation in a fixed cell, 4 runs (cell with vacuum): from 58 s (28 atoms, 36 k-points, 6 steps) to 2.0 min (56 atoms, 30 k-points, 5 steps) on 16 vCPUs (AMD EPYC), summing to 5.2 min.", "Our DFT code, r²SCAN single point, 8 runs: from 22 s (14 atoms, 720 k-points) to 86 s (56 atoms, 56 k-points, cell with vacuum) on 16 vCPUs (AMD EPYC), summing to 6.5 min.", "Together these used 5.1 vCPU-hours.", "These runs were for 4 cuts of its faces together."]}}